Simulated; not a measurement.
{"formula": "Li3NbO4", "space_group": "I-43m", "property": "refractive index and optical absorption", "method": {"name": "r²SCAN by independent particles, moved to HSE06's gap, without excitons, local fields, phonons or spin–orbit coupling", "program": "dft", "known_error": "In our tests on 54 crystals with direct gaps over 1.2 eV, it missed the refractive index measured below the gap by 3% on average, while Abbe numbers were about a quarter too high, and absorption near the edge was often only half the measured."}, "notes": ["The onsets share the error of HSE06's gap. In our tests on 35 oxides of early transition metals to which it gave over 4 eV, HSE06's gap was always wider than the measured one, mostly an edge of absorption, by 1.0 eV on average.", "The remaining notes are on the crystal's structure and ground state.", "In a wide-gap oxide of Ti, V, Nb, Ta, Mo or W, the gap in r²SCAN is typically 0 to 15% below the measured edge of absorption, by our tests."], "values": {"refractive_index_at_long_wavelengths": 1.98, "electronic_permittivity": 3.91, "refractive_index_at_589_nm": 2.02, "abbe_number": 35, "onset_of_direct_absorption_at_1_per_μm_eV": 5.54, "onset_above_band_gap_eV": 0.03, "onset_of_direct_absorption_at_10_per_μm_eV": 5.87, "direct_absorption_at_589_nm_per_μm": 0, "efficiency_of_an_ideal_solar_cell_0.5_μm_thick_by_direct_absorption_percent": 0.0}, "structure": {"cell": {"a": 8.397}, "sites": [["Li", "24g", 0.121, 0.121, 0.3938], ["Nb", "8c", 0.3594, 0.3594, 0.3594], ["O", "8c", 0.1134, 0.1134, 0.1134], ["O", "24g", 0.1229, 0.1229, 0.6373]], "relaxed_in": "r²SCAN", "starting_structure": "a measured one from the Crystallography Open Database"}, "ground_state": {"method": "r²SCAN", "program": "dft", "energy_above_hull_meV_per_atom": 0, "magnetic_order": "none"}, "notes_on_the_results": {"notes": ["Every transition is moved up by 1.04 eV, which makes the least direct gap 5.51 eV, as in HSE06. That is also its band gap.", "The transition across r²SCAN's least direct gap, at Γ, is weak: its Kane energy 2|p|²/m is 0.39 eV, as a mean over polarisations. Several states lie at each end, and the Kane energy is summed over those at one end. The first transition at that point whose mean Kane energy is 1 eV or more lies 0.76 eV higher.", "Up to 13 eV, the mean ε₂, smoothed, has peaks of 8.1 at 6.9 eV, 5.8 at 10.6 eV and 5.3 at 11.2 eV."]}, "run_times": {"this_property": ["HSE06 single point (32 atoms, 3×3×3 k-mesh): 23 s on 16 vCPUs (Intel Xeon).", "r²SCAN single point with independent-particle optics, 2 runs (32 atoms, 4×4×4 k-mesh): 26 s (1 k-point for the optics, 68 empty bands) and 3.4 min (95 empty bands) on 4 vCPUs (AMD EPYC).", "Together these used 21 vCPU-minutes."]}}